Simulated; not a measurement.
{"formula": "Zn2SnSiAs4", "space_group": "I-4", "property": "dielectric response", "method": {"name": "r²SCAN perturbation theory, at 0 K", "program": "dft", "known_error": "In our tests against measurements, in r²SCAN, electronic permittivities of main-group and closed-shell compounds were typically 4% too high (65 crystals), and static ones under 20 were 4% off (85, mostly measured at room temperature)."}, "notes": ["In our tests on crystals that have gaps under 1.5 eV and no Pb or Bi, the electronic permittivity was up to 40% off.", "The indices and the reflectance, at normal incidence, hold well below the gap and above the vibrations, and the polarisability is by Clausius and Mossotti's relation. A single permittivity is a mean over directions, and the single index and the reflectance follow from the mean electronic permittivity. The principal indices are listed lowest first, and the birefringence is their spread.", "Tensors have x along a and y in the plane of a and b, and a Born tensor is that of the atom at its site's listed position, with a row for each direction of the field. An element's sites are numbered in the structure's order.", "The listed frequencies are harmonic, at Γ and transverse, with each degenerate set given once. Stability away from Γ wasn't calculated.", "The static permittivity is for a cell that keeps its shape, so it leaves out any part from a piezoelectric strain.", "The values leave out spin–orbit coupling."], "caution": "Some of these results are doubtful; see the notes after them.", "values": {"static_permittivity": 14.1, "electronic_permittivity": 12.1, "ionic_permittivity": 2.03, "refractive_index": 3.48, "principal_refractive_indices": [3.476, 3.476, 3.488], "birefringence": 0.013, "reflectance_below_the_gap": 0.306, "electronic_polarisability_Å3_per_formula_unit": 35.1, "static_permittivity_tensor": [[14.2, 0, 0], [0, 14.2, 0], [0, 0, 14.1]], "electronic_permittivity_tensor": [[12.1, 0, 0], [0, 12.1, 0], [0, 0, 12.2]], "born_charges_e": [{"site": "Zn1", "mean": 1.87, "tensor": [[1.81, -0.08, 0], [0.08, 1.81, 0], [0, 0, 1.97]]}, {"site": "Zn2", "mean": 1.88, "tensor": [[2.07, 0.22, 0], [-0.22, 2.07, 0], [0, 0, 1.51]]}, {"site": "Sn", "mean": 2.35, "tensor": [[2.25, 0.15, 0], [-0.15, 2.25, 0], [0, 0, 2.56]]}, {"site": "Si", "mean": 1.87, "tensor": [[1.86, -0.53, 0], [0.53, 1.86, 0], [0, 0, 1.88]]}, {"site": "As", "mean": -1.99, "tensor": [[-2.06, 0.24, -0.05], [0.12, -1.93, 0.23], [0.12, 0.27, -1.98]]}], "infrared_active_frequencies_cm-1": [73, 89, 108, 109, 185, 216, 222, 228, 234, 250, 373, 376], "permittivity_that_each_adds": [0.02, 0.02, 0.02, 0.09, 0.42, 0.11, 0.07, 0.32, 0.49, 0.02, 0.14, 0.31], "other_optical_frequencies_cm-1": [190, 193, 214], "highest_polar_longitudinal_frequency_cm-1": 384}, "structure": {"cell": {"a": 5.731, "c": 11.359}, "sites": [["Zn", "2a", 0, 0, 0], ["Zn", "2c", 0, 0.5, 0.25], ["Sn", "2b", 0, 0, 0.5], ["Si", "2d", 0, 0.5, 0.75], ["As", "8g", 0.2298, 0.2454, 0.8672]], "relaxed_in": "r²SCAN", "starting_structure": "a calculated one from the Open Quantum Materials Database"}, "ground_state": {"method": "r²SCAN", "program": "dft", "energy_above_hull_meV_per_atom": 7, "magnetic_order": "none"}, "notes_on_the_results": {"notes": ["The k-mesh may be coarse for the vibrations. It wasn't refined further, since a small error in their forces would change the static permittivity by under 4%.", "The least direct gap is only 0.98 eV in r²SCAN, whose gaps are usually too narrow, so the electronic permittivity and the figures that follow from it may be too large. In our tests r²SCAN's ε∞ was 7% above measurement in GaAs, but 29% in Cu₂O, whose band edge has d states.", "Of the 2.03 that the ions add to the mean permittivity, 0.49 comes from the vibration at 234 cm⁻¹ (kinetic energy 62% As, 25% Sn and 12% Zn), 0.42 from that at 185 cm⁻¹ (63% Zn and 23% As) and 0.32 from that at 228 cm⁻¹ (63% As, 27% Zn and 10% Sn). The polar vibrations' mean frequency, weighted by what each adds and taken over inverse squares, is 215 cm⁻¹. That leaves out those under 109 cm⁻¹, which together add only 0.06.", "The lowest optical vibration's kinetic energy is 41% As, 41% Zn and 15% Sn, and the highest one's 82% Si and 18% As.", "The remaining notes are on the crystal's structure and ground state.", "At its size, the gap in r²SCAN is typically 20 to 40% too narrow, by our tests, and can be under half the real one."]}, "run_times": {"this_property": ["r²SCAN DFPT Γ-point phonons, permittivity and Born charges with their ground state (8 atoms, 128 k-points, 1,920-point non-uniform k-mesh for the field's response in a reduced basis): 13 min on 16 vCPUs (AMD EPYC)."]}}